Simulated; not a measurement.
{"formula": "FeSi4As4", "space_group": "P1", "property": "point defect", "of": {"defect": "O on As's site", "site": ["As", "1a", 0.7621, 0.6573, 0.5694]}, "method": {"name": "HSE06 supercell at one k-point, with the atoms held where r²SCAN left them after a search in PBEsol, and corrected for its size", "program": "VASP 6.6.1, with our DFT code for the band gap and the permittivities, and pydefect 0.10.1 for the correction"}, "notes": ["Only the nearest neighbours are listed, so longer bonds may be left out.", "The remaining notes are on the crystal's structure and ground state.", "r²SCAN puts the magnetic metals Cr, Fe and Co too low in energy beside many of their compounds, so one that has been made can seem unstable, most of all where that element is among its competing phases.", "The gap in r²SCAN is typically 20 to 30% too narrow, by our tests."], "values": {"host_band_gap_eV": 1.75}, "structure": {"cell": {"a": 5.073, "b": 5.781, "c": 6.3, "alpha": 85.16, "beta": 68.42, "gamma": 70.17}, "sites": [["Fe", "1a", 0, 0, 0], ["Si", "1a", 0.2402, 0.3536, 0.4351], ["Si", "1a", 0.3345, 0.6206, 0.8926], ["Si", "1a", 0.6936, 0.7943, 0.2132], ["Si", "1a", 0.8551, 0.98, 0.7082], ["As", "1a", 0.1617, 0.0223, 0.3142], ["As", "1a", 0.3335, 0.2321, 0.7744], ["As", "1a", 0.6372, 0.4163, 0.1194], ["As", "1a", 0.7621, 0.6573, 0.5694]], "relaxed_in": "r²SCAN", "starting_structure": "a calculated one from the Alexandria database"}, "ground_state": {"method": "r²SCAN", "program": "our DFT code", "energy_above_hull_meV_per_atom": 82, "magnetic_order": "none"}, "notes_on_the_results": {"notes": ["Charges from +1 to −3 were calculated, in a supercell of 54 atoms whose images lie 9.8 Å apart. There, at one mean-value k-point, away from Γ, VASP relaxed 21 defect structures with PBEsol, and then, with r²SCAN, the best at each charge that the defect held. A relaxation stops, often at its first step in the second functional, once it is predicted to gain under 4 meV more in the first or 8 meV in the second, and that gain is counted. One that runs out of steps may have up to 50 meV left. The size correction (after Kumagai and Oba) uses a static permittivity of 18 to 21 by axis. Of three sites it is on the one that is lowest at a charge of +1, by 0.21 and 0.22 eV in PBEsol. Its other charges were started only there, and on another site its levels may differ. Of the four sites that As has, only three were calculated.", "VASP then ran HSE06 on five of the defect's structures and on the perfect cell, with the atoms held. Those are the states that were stable in r²SCAN or might become so, and the hybrid hasn't tested any other charge. The valence-band top is the perfect cell's highest level, moved by r²SCAN's step from its k-point to the true top, and the gap of 1.7 eV is HSE06's by our DFT code.", "As the Fermi level rises through the gap, the defect's charge goes from +1 to 0, then −1. (+1/0) lies 1.25 eV above the valence-band top and 0.49 eV below the conduction-band bottom. (0/−1) lies 1.33 eV above the valence-band top and 0.41 eV below the conduction-band bottom.", "Counting from the valence-band top, the study from r²SCAN's energies, in the same gap, has (+1/0) at 1.30 eV; (0/−1) at 1.34 eV.", "At a charge of +1, it has 2 Si at 1.68 to 1.73 Å, where As had 4 Si at 2.35 to 2.43 Å (of which 2 Si are now 3.17 to 3.21 Å away), and lies 0.8 Å off the site. At a charge of 0, with one unpaired electron and 66% of the atoms' spin on one Fe, it has 2 Si at 1.67 to 1.73 Å, where As had 4 Si at 2.35 to 2.43 Å (of which 2 Si are now 3.12 to 3.19 Å away), and lies 0.9 Å off the site. At a charge of −1, it has 2 Si at 1.72 Å, where As had 4 Si at 2.35 to 2.43 Å (of which 2 Si are now 2.59 to 3.10 Å away), and lies 0.9 Å off the site.", "The charge 0 is stable by only 0.04 eV, which is within this method's error, so it may not be stable at all. HSE06 may make the gap of a non-magnetic compound of Fe far too wide, as it does pyrite's by over 1 eV, so levels may lie nearer one edge or both than is given."], "on_the_method": {"known_error": "Twenty donors' levels were 0.13 eV from measured ones on average, but the eight deeper than 0.1 eV were 0.3 off and the worst 1.2."}}, "run_times": {"this_property": ["Our DFT code, r²SCAN single point (9 atoms, 75 k-points): 14 s on 4 vCPUs (AMD EPYC).", "Our DFT code, HSE06 single point with band energies (9 atoms, 120 k-points, bands at 8 k-points): 4.3 min on 16 vCPUs (AMD EPYC).", "Our DFT code, r²SCAN single point with band energies (9 atoms, 150 k-points, bands at 4 k-points): 14 s on 4 vCPUs (AMD EPYC).", "Our DFT code, r²SCAN DFPT Γ-point phonons, permittivity and Born charges with their ground state (9 atoms, 150 k-points, further k-points of its own for the field's response): 55 s on 16 vCPUs (AMD EPYC).", "pydefect, finite-size charge corrections, 26 runs: 2 to 3 s each on 4 vCPUs (AMD EPYC), summing to 55 s.", "Its runs, timed or not, include those on the perfect crystal, and the semilocal search for the defect's structures."]}}